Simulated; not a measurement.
{"title": "Ga dissolved in W₂C", "series": ["Ga in conducting carbides, between the sites", "Ga in conducting carbides, on a metal's site", "Ga in conducting carbides, on a non-metal's site", "Guests in W₂C, between the sites", "Guests in W₂C, on the C site", "Guests in W₂C, on the W site"], "method": "Plane-wave PAW DFT in our DFT code, in a neutral periodic cell of the ideal crystal, of fixed size, at 0 K, with no zero-point energy or spin–orbit coupling. The learned potential PET-OMat-S 1.0 proposed starting structures, and gives none of the values. r²SCAN relaxed them with quicker settings: a 2×2×2 k-mesh, a smearing of 0.2 eV, coarser grids, larger cores for a host's late metals, and plane waves that fade out around 390 eV. r²SCAN's energies are single points at those structures, on a 6×6×6 mesh (interpolated from a coarser one) with that cutoff at 390 eV and a search for lower electronic and magnetic states, and are extrapolated from a smearing of 0.1 eV to none. PBEsol, RPBE and optB86b-vdW gave single points on the coarse mesh, with spin only where r²SCAN has moments and with those structures stretched to each one's own lattice, and take r²SCAN's correction for the mesh.", "definitions": "A solution energy is that of putting one guest atom in the crystal, and is positive where that costs energy. The guest comes from orthorhombic (α) Ga. A removed host atom goes to a reservoir at either of two limits. Each is where the host meets that pure element (body-centred cubic W; diamond) or, if that comes first, where the other element's vacancies cost nothing. Each method has its own limits, which are named as in r²SCAN. These are outer bounds, which ignore antisites, the host's other compounds and any that the guest would form. A relaxation volume is by how much the defect would swell the crystal at a fixed shape (which the bulk modulus also assumes), from the cell's pressure. The strain energy is roughly what that swelling would take off the solution energy, and hasn't been taken off. A route's highest saddle includes the making of any vacancy, and so is its activation energy in equilibrium, along its easiest direction. Routes and sites that aren't listed aren't compared, and may be lower.", "known_errors": "These solution energies haven't been checked against measurements. Interstitials' barriers in compounds haven't been checked against measurements. In compounds, activation energies were on average 51% off the measured ones, and 9 of 10 were too high. That misses our mark for the values. In tests, a final mesh 1.6 times as dense moved 9 solution energies by 0.03 eV on average (0.9% of their size, and 0.06 eV at most). Cells of twice the size moved 15 solution energies by 0.05 eV on average (1.4% of their size, and 0.19 eV at most). VASP in our DFT code's place moved 9 solution energies by 0.01 eV on average (0.3% of their size, and 0.03 eV at most).", "host": {"name": "W₂C", "structure": "ε-Fe₂N type, a hexagonal metal with half its octahedral holes filled", "space_group": "P-31m (162)", "r²SCAN lattice constants, Å": [5.226, 5.226, 4.745], "r²SCAN bulk modulus, GPa": 352, "supercell": "108 sites, at least 11.48 Å from their images", "formation energy, eV per atom": {"r²SCAN": -0.03, "PBEsol": -0.08, "RPBE": -0.05, "optB86b-vdW": -0.07}, "r²SCAN mean Bader charges, e": {"W": 0.89, "C": -1.78}, "r²SCAN chemical potentials, in eV from the pure elements'": {"W-rich": {"W": 0.0, "C": -0.08}, "C-rich": {"W": -0.04, "C": 0.0}}}, "sites": {"on the W site": {"solution energy, eV": {"against pure W": {"r²SCAN": 1.62, "PBEsol": 1.69, "RPBE": 1.69, "optB86b-vdW": 1.71}, "W-rich": {"r²SCAN": 1.62, "PBEsol": 1.67, "RPBE": 1.66, "optB86b-vdW": 1.69}, "C-rich": {"r²SCAN": 1.57, "PBEsol": 1.57, "RPBE": 1.61, "optB86b-vdW": 1.61}}, "agreement": "r²SCAN, PBEsol, RPBE and optB86b-vdW put its value against pure W from 1.62 to 1.71 eV, a spread of 6% of r²SCAN's value.", "in r²SCAN": {"guest's nearest atoms' distances, Å": {"C": [2.17, 2.17, 2.19], "W": [2.66, 2.79, 2.79]}, "guest's Bader charge, e": 0.77, "guest's Bader volume, Å³": 11.1, "guest's moment, μB": 0.0, "relaxation volume, Å³": 0.2, "those distances in the perfect crystal, Å": {"C": [2.1, 2.12, 2.12]}, "guest's distance from the site, Å": 0.34, "largest move of a host atom, Å": 0.08, "strain energy of the fixed cell, eV": 0.0, "atoms around the guest (x y z from it, Å)": "C -0.98 1.30 -1.43; C 1.62 -0.21 -1.43; C -1.00 -1.73 0.88; W 0.79 1.37 2.14; W -1.84 -0.24 2.08; W 0.72 -1.71 2.08; W 2.52 1.30 -0.26; W -0.13 2.83 -0.26; W 0.77 1.32 -2.63; W -2.75 1.35 -0.28; W 2.55 -1.71 -0.28; W -1.85 -0.14 -2.67; W 0.81 -1.67 -2.67; W -0.11 -3.27 -0.22; W -2.78 -1.73 -0.21; C 1.64 2.84 0.89"}}, "on the C site": {"solution energy, eV": {"against pure C": {"r²SCAN": 4.68, "PBEsol": 4.89, "RPBE": 4.8, "optB86b-vdW": 4.73}, "W-rich": {"r²SCAN": 4.6, "PBEsol": 4.68, "RPBE": 4.7, "optB86b-vdW": 4.57}, "C-rich": {"r²SCAN": 4.68, "PBEsol": 4.89, "RPBE": 4.8, "optB86b-vdW": 4.73}}, "agreement": "r²SCAN, PBEsol, RPBE and optB86b-vdW put its value against pure C from 4.68 to 4.89 eV, a spread of 4% of r²SCAN's value.", "in r²SCAN": {"guest's nearest atoms' distances, Å": {"W": [2.34, 2.34, 2.34, 2.86, 2.86, 2.86, 2.92, 2.92, 2.92]}, "guest's Bader charge, e": -0.21, "guest's Bader volume, Å³": 12.9, "guest's moment, μB": 0.0, "relaxation volume, Å³": 12.0, "those distances in the perfect crystal, Å": {"W": [2.1, 2.1, 2.1, 2.1, 2.1, 2.1]}, "guest's distance from the site, Å": 1.25, "largest move of a host atom, Å": 0.61, "strain energy of the fixed cell, eV": 0.12, "atoms around the guest (x y z from it, Å)": "W -2.33 0.00 0.22; W 1.16 -2.01 0.22; W 1.16 2.01 0.22; W -0.82 1.41 2.35; W 1.63 0.00 2.35; W -0.82 -1.41 2.35; W -0.89 1.55 -2.31; W 1.79 0.00 -2.31; W -0.89 -1.55 -2.31; C -2.66 1.52 -1.13; C 0.01 3.07 -1.13; C 2.65 1.55 -1.13; C 2.65 -1.55 -1.13; C 0.01 -3.07 -1.13; C -2.66 -1.52 -1.13; C 0.00 0.00 -3.40; W -1.73 2.99 0.08; W 3.45 0.00 0.08; W -1.73 -2.99 0.08", "each Wyckoff site's energy over the lowest, with the quicker settings, eV": [["1a", 0.0], ["2d", 0.43]]}}, "added, as an interstitial": {"solution energy, eV": {"r²SCAN": 4.72, "PBEsol": 4.55, "RPBE": 4.8, "optB86b-vdW": 4.48}, "agreement": "r²SCAN, PBEsol, RPBE and optB86b-vdW put it from 4.48 to 4.80 eV, a spread of 7% of r²SCAN's value.", "in r²SCAN": {"form": "The guest lies off the sites, 2.11 Å from the nearest.", "guest's nearest atoms' distances, Å": {"C": [2.28, 2.28], "W": [2.45, 2.45, 2.45, 2.45, 2.45, 2.45]}, "guest's Bader charge, e": 0.01, "guest's Bader volume, Å³": 11.3, "guest's moment, μB": 0.0, "relaxation volume, Å³": 13.1, "atoms around the guest (x y z from it, Å)": "C 0.00 0.00 -2.28; C 0.00 0.00 2.28; W 1.02 1.76 1.36; W 1.02 -1.76 1.36; W 2.04 0.00 -1.36; W -2.03 0.00 1.36; W -1.02 1.76 -1.36; W -1.02 -1.76 -1.36; C 2.62 -1.52 0.00; C 0.00 -3.03 0.00; C 2.62 1.52 0.00; C -2.63 -1.52 0.00; C 0.00 3.03 0.00; C -2.63 1.52 0.00", "strain energy of the fixed cell, eV": 0.14}}}, "compared": {"W-rich": {"lowest of these sites": {"r²SCAN": "W site", "PBEsol": "W site", "RPBE": "W site", "optB86b-vdW": "W site"}, "each route's highest saddle over the guest on its lowest site, eV": {"as an interstitial": {"r²SCAN": 4.38, "PBEsol": 4.24, "RPBE": 4.33, "optB86b-vdW": 4.06}, "by W vacancies": {"r²SCAN": 3.86, "PBEsol": 4.32, "RPBE": 3.78, "optB86b-vdW": 4.07}}, "lowest of these routes": {"r²SCAN": "by W vacancies", "PBEsol": "as an interstitial", "RPBE": "by W vacancies", "optB86b-vdW": "as an interstitial"}}, "C-rich": {"lowest of these sites": {"r²SCAN": "W site", "PBEsol": "W site", "RPBE": "W site", "optB86b-vdW": "W site"}, "each route's highest saddle over the guest on its lowest site, eV": {"as an interstitial": {"r²SCAN": 4.42, "PBEsol": 4.35, "RPBE": 4.38, "optB86b-vdW": 4.14}, "by W vacancies": {"r²SCAN": 3.82, "PBEsol": 4.22, "RPBE": 3.73, "optB86b-vdW": 3.99}}, "lowest of these routes": {"r²SCAN": "by W vacancies", "PBEsol": "by W vacancies", "RPBE": "by W vacancies", "optB86b-vdW": "by W vacancies"}}}, "run_times": ["r²SCAN relaxation of the perfect supercell, in our DFT code (108 atoms): 67 s on 16 vCPUs (AMD EPYC).", "r²SCAN single points at the full cutoff, on the fine mesh with a search for lower electronic states, and on the coarse mesh, in our DFT code (108 atoms): 390 s on 32 vCPUs (AMD EPYC).", "single points in PBEsol, RPBE, optB86b-vdW, in our DFT code (108 atoms): 149 s on 8 vCPUs (AMD EPYC).", "relaxations of a reference crystal or molecule in each functional, in our DFT code, 8 runs (1 to 9 atoms): 4 to 217 s each on 8 vCPUs (AMD EPYC, Intel Xeon).", "a search for single sites' forms with the learned potential PET-OMat-S 1.0, which only proposes structures, 2 runs (108 atoms): 85 to 274 s each on 4 vCPUs (AMD EPYC).", "r²SCAN relaxations of one site, in our DFT code, 2 runs (108 atoms): 86 to 530 s each on 8 vCPUs (AMD EPYC 9755).", "r²SCAN single points at the full cutoff, on the fine mesh with a search for lower electronic states, and on the coarse mesh, in our DFT code, 5 runs (108 to 109 atoms): 28 to 44 s each on one H100.", "single points in PBEsol, RPBE, optB86b-vdW, in our DFT code, 3 runs (108 to 109 atoms): 10 to 17 s each on one H100.", "a search for forms and paths with the learned potential PET-OMat-S 1.0, which only proposes structures (109 atoms): 1,700 s on 8 vCPUs (AMD EPYC).", "a stretch of the search for the lowest path, which is many r²SCAN relaxations and elastic bands, in our DFT code (109 atoms): 314 s on one H100."]}